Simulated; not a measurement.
{"formula": "Ba2MgMoO6", "space_group": "Fm-3m", "property": "surface energy and band edges", "of": {"face": "(1 0 0)", "termination": "half a plane of Ba, with O at 0.10 Å beneath it as cut"}, "method": {"name": "r²SCAN on a slab, with HSE06 for the band edges that are marked so", "program": "dft", "known_error": "In our tests on ten faces, ionisation energies were on average 0.4 eV off in HSE06 and 0.8 in r²SCAN, and up to 1.1 and 1.7 too low (MgO), and seven faces' affinities 0.3 and 0.4 eV off on average, and up to 0.9 and 1.2; the surface energy is untested."}, "notes": ["The band edges are the crystal's own, and leave out the face's states in the gap.", "The cut leaves half of one plane on each side, and a face that ends in a whole plane can have very different values.", "The cut breaks 36.6 Ba–O (2.86 Å) and 6.1 Mg–O (2.12 Å) bonds per nm², for the two new faces together.", "The slab is bare and stoichiometric. A learned potential (PET-OMat) chose its cut and starting positions, from which r²SCAN relaxed it, with its middle held. A reconstruction may have been missed.", "The remaining notes are on the crystal's structure and ground state.", "The gap in r²SCAN is typically 20 to 30% too narrow, by our tests."], "values": {"surface_energy_J_per_m2": 1.15, "ionisation_energy_eV": 4.26, "electron_affinity_eV": 1.76, "ionisation_energy_hse06_eV": 4.94, "electron_affinity_hse06_eV": 1.48, "gap_at_face_eV": 2.33, "filled_surface_states_above_valence_top_eV": 0.17, "tensile_surface_stress_averaged_over_directions_N_per_m": 0.9, "outer_atoms_move_out_from_slab_middle_A": {"Ba": -0.28}}, "structure": {"cell": {"a": 8.098}, "sites": [["Ba", "8c", 0.25, 0.25, 0.25], ["Mg", "4a", 0, 0, 0], ["Mo", "4b", 0.5, 0.5, 0.5], ["O", "24e", 0.2618, 0, 0]], "relaxed_in": "r²SCAN", "starting_structure": "a calculated one from the Materials Cloud three-dimensional crystals database, as copied in the data set Massive Atomic Diversity", "slab": {"atoms": 100, "thickness_A": 20.2, "surface_cell": {"a": 8.1, "b": 8.1, "gamma": 90.0}}}, "ground_state": {"method": "r²SCAN", "program": "dft", "energy_above_hull_meV_per_atom": 0, "magnetic_order": "none"}, "notes_on_the_results": {"notes": ["Another cut of this face gives 1.16 J/m², as the mean of its two sides."]}, "run_times": {"this_property": ["The learned potential PET-OMat, first guess at the structure, which DFT may not use (10 atoms): 11 s on 4 vCPUs (AMD EPYC).", "The learned potential PET-OMat, screening and relaxations of candidate slabs, 3 runs (at most 128 atoms): from 57 s (1 face) to 6.5 min (7 faces) on 16 vCPUs (AMD EPYC), summing to 9.3 min.", "r²SCAN relaxation in a fixed cell, 8 runs (cell with vacuum): from 12 s (30 atoms, 9 k-points, 5 steps) to 60 s (100 atoms, 4 k-points, 7 steps) on 16 vCPUs (AMD EPYC), summing to 4.1 min.", "r²SCAN single point, 11 runs: from 9 s (10 atoms, 96 k-points) to 1.7 min (40 atoms, 12 k-points, cell with vacuum) on 4 vCPUs, summing to 6.1 min.", "r²SCAN single point, 6 runs (cell with vacuum): from 14 s (60 atoms, 6 k-points) to 54 s (100 atoms, 12 k-points) on 16 vCPUs (AMD EPYC), summing to 2.9 min.", "r²SCAN single point with band energies, 4 runs (cell with vacuum): from 30 s (50 atoms, 16 k-points, bands at 17 k-points) to 95 s (100 atoms, 12 k-points, bands at 18 k-points) on 16 vCPUs (AMD EPYC), summing to 4.2 min.", "r²SCAN single point with band energies (10 atoms, 4×4×4 k-mesh, bands at 1 k-point): 6 s on 4 vCPUs (AMD EPYC).", "HSE06 single point (10 atoms, 4×4×4 k-mesh): 5 s on 16 vCPUs (AMD EPYC 9R45).", "HSE06 single point, 4 runs (cell with vacuum): from 2.4 min (30 atoms, 9 k-points) to 18 min (60 atoms, 6 k-points) on 16 vCPUs (AMD EPYC), summing to 43 min.", "Together these used 17 vCPU-hours.", "These runs were for 4 cuts of its faces together."]}}